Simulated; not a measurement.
{"formula": "Sr5AuP", "space_group": "P2_1/m", "property": "Mössbauer parameters", "of": {"nucleus": "197Au"}, "method": {"name": "r²SCAN", "program": "dft", "known_error": "Those of linear gold(I) were 11 to 38% too small, and those of square-planar gold(III) up to 1.9 mm/s off, most of all where the measured one is near zero. These runs use the DFT code's usual PAW data, as the ground state did."}, "notes": ["The hyperfine field rests on the calculated magnetic order, leaves out its orbital and dipolar parts, which can be as large, and isn't given as a value. It has hardly been tested at this nucleus, and may be several times off.", "Spin–orbit coupling is left out, which can move the gradients at and beside Au. In our tests it moved some heavy elements' by next to nothing, and Bi's in Bi₂Se₃ by over half.", "The gradients are those of the magnetic state, whose order, uneven filling of the orbitals or slight distortion can give a site a gradient or an asymmetry that the structure's symmetry forbids.", "The line was fitted to shifts from −1.47 to +2.45 mm/s, so one outside that range may be further off.", "The remaining notes are on the crystal's structure and ground state.", "r²SCAN can give a metal moments that are too large, or that the real one lacks, and can choose the wrong order."], "caution": "The crystal's structure or ground state is in some doubt; see the notes after the results.", "structure": {"cell": {"a": 8.041, "b": 4.32, "c": 17.075, "beta": 90.91}, "sites": [["Sr", "2e", 0.0625, 0.25, 0.2091], ["Sr", "2e", 0.1314, 0.25, 0.5921], ["Sr", "2e", 0.4008, 0.25, 0.8019], ["Sr", "2e", 0.6244, 0.25, 0.5915], ["Sr", "2e", 0.7858, 0.25, 0.0009], ["Au", "2e", 0.6268, 0.25, 0.3399], ["P", "2e", 0.0835, 0.25, 0.8914]], "relaxed_in": "r²SCAN", "starting_structure": "a calculated one from the Alexandria database"}, "values": {"sites": {"Au": {"isomer_shift_mm_per_s": null, "quadrupole_splitting_mm_per_s": -1.8, "Vzz_1e21_V_per_m2": -16.6, "asymmetry": 0.34, "Vzz_axis": "at 82° to its shortest bond (to Sr)", "contact_hyperfine_field_T": null}}}, "ground_state": {"method": "r²SCAN", "program": "dft", "energy_above_hull_meV_per_atom": 42, "magnetic_order": "ferromagnetic", "kind_of_order_is_decided_in_this_method": false}, "notes_on_the_results": {"notes": ["The parameters are for atoms at rest. Velocities are for the γ ray of 77.3 keV. The splitting has the sign of eQVzz, for the ground level's tabulated quadrupole moment Q of +547 mb (Stone, IAEA, INDC(NDS)-0833, 2021).", "At Au the isomer shift comes out as +7.43 mm/s.", "At Au the calculation gives a contact hyperfine field of −62.4 T, counted as positive along the crystal's net spin moment.", "The isomer shift is against a source in Pt, from the density at the nucleus by a straight line that is fitted to the measured shifts of 12 sites. It misses those by nearly a fifth of their range, so the shift isn't given as a value.", "The remaining notes are on the crystal's structure and ground state.", "The magnetic order is undecided, since no order with opposed spins was tried."]}, "run_times": {"this_property": ["r²SCAN single point with electric field gradients (14 atoms, 330 k-points, spin-polarised): 6.5 min on 16 vCPUs (Intel Xeon).", "r²SCAN single point with electric field gradients on a coarser k-mesh as a check (14 atoms, 144 k-points, spin-polarised): 4.1 min on 16 vCPUs (Intel Xeon).", "Together these used 2.8 vCPU-hours."]}}